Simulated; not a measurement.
{"property": "cleavage", "host": "Mg", "host_structure": "hcp", "plane": "(0 0 0 1)", "series": ["The cleavage of hcp Mg", "The cleavage of hcp crystals on (0 0 0 1)"], "definition": "The work of separation is the energy to part the crystal at a cut, per unit area, and so is the sum of the two new faces' energies. The rigid one moves the two sides apart with no atom relaxed, and the traction is its slope with the opening. The cut is the one with the lowest relaxed work that was found in the plane's own cell, and the lowest work also counts any wider cell that was searched. Griffith's toughness is the stress intensity at which a sharp mode-I crack on this plane releases the lowest work, by anisotropic elasticity in plane strain. It is given as a range over the directions of the crack's front. It leaves out lattice trapping and plastic flow, so a ductile metal's real toughness is far higher. The z axis is the plane's normal, so a slab's upper face is (0 0 0 1).", "method": "r²SCAN in VASP 6.6.1 (a patched build), on 6 atoms that are 15.4 Å thick, in a cell of 3.17 × 3.17 Å at 60°, with about 12.5 Å of vacuum once they're apart. The learned potential PET-MAD ranked 1 cut of the plane's own cell, and searched the lowest for other forms, in 32 relaxations from shakes and bursts of heat. It searched 1 doubled cell and the 2×2 one likewise, for reconstructions and stepped cuts, in 179 more. r²SCAN then relaxed the starts that are listed, and every value and structure here is DFT's. No atom was added or removed, and a reconstruction of a longer period would be missed. Proposed forms in which a layer peels off, or a whole dense plane of a clean face slides onto other sites, were left out, since in a metastable crystal they begin another phase. The slab's middle, with 2 of its atoms, was held as in the crystal. The rest was relaxed on 196 k-points, and the energy is on 576 k-points, with Methfessel–Paxton smearing of 0.4 eV and, where its faces differ, a dipole correction. A relaxation had that only if the slab has a gap and its two vacuum levels differ by over 1 eV. The closed cell has the same points in the plane, and its cut was opened by lengthening its third vector, with fewer points along that as it opens, which can move the curve's tail by up to 3% of the work. All values are from plane waves to 600 eV and the PAW dataset Mg. Stresses were corrected for the basis's Pulay stress. The clean cells were run without spin. PBEsol, RPBE and r²SCAN+rVV10 repeated the key energies, and the traction at r²SCAN's peak, as single points on its structures, strained to their own lattices, but for r²SCAN+rVV10, which is on r²SCAN's. The other functionals had the starting moments of r²SCAN's magnetic states, and tried no others. Bader's charges aren't given, since this crystal's density seems to have maxima between its atoms, each of which critic2 gives to one neighbour by chance. Neighbours are listed out to 3.85 Å, or to 1.22 times the nearest one's distance if that is more, and gaps are those on the k-mesh. There is no spin–orbit coupling, zero-point motion or temperature.", "known_errors": "The main method missed its check against published measurements, most of them taken from abstracts or at second hand: Griffith's toughness was off by 64% (1.3 MPa√m) at the median of 12 measured planes of metallic crystals, and too low in 9, as plastic flow adds to the real one, and the order was right in 60% of the pairs whose measurements differ by over 30%. The plane of lowest toughness was one that is seen to cleave most readily in 36 of 47 crystals. In a sample of planes, a finer k-mesh or a thicker slab moved the work by under 1%, but by 3% where a face reconstructs deeply. Single points in a second code, our DFT code, on the same structures gave most works within 2%, and all within about 4%. With dispersion a slab still attracts its images: twice the vacuum raised such functionals' works by up to 0.013 J/m², which is 3% of a layered crystal's. A harder search of the wider cells was then added wherever a wider form competes, except in metallic elements, but such a plane may have a still lower one. The traction is that of the cut of the lowest rigid work, and on the learned potential another cut's peak is over 10% lower in 4% of planes.", "rigid_work_of_separation_J_per_m2": {"r2SCAN": 1.22, "PBEsol": 1.232, "RPBE": 0.988, "r2SCAN+rVV10": 1.385}, "relaxed_work_of_separation_J_per_m2": {"r2SCAN": 1.217, "PBEsol": 1.229, "RPBE": 0.986, "r2SCAN+rVV10": 1.382}, "agreement_on_the_lowest_work": "The methods span 0.396 J/m², or 33% of their mean size.", "peak_traction_GPa": {"r2SCAN": 7.74, "PBEsol": 6.96, "RPBE": 6.2, "r2SCAN+rVV10": 7.95}, "agreement_on_the_traction": "The methods span 1.75 GPa, or 24% of their mean size.", "opening_at_the_peak_r2SCAN_ang": 0.64, "Griffith_toughness_r2SCAN_MPa_sqrt_m": [0.282, 0.282], "stiffness_along_the_normal_r2SCAN_GPa": 77, "cut": {"bonds_broken_in_the_cell": "3 Mg–Mg of 3.16 Å", "outermost_atoms": "1 Mg on both faces", "gap_between_its_atomic_planes_ang": 2.57, "bonds_broken_per_nm2": 34.4, "rigid_work_per_broken_bond_r2SCAN_eV": 0.22}, "perfect_crystal_r2SCAN": {"space_group": "P6_3/mmc (194)", "conventional_cell_to_which_the_indices_refer": {"a_ang": 3.173, "c_ang": 5.145, "gamma": 120.0}, "atoms": [{"element": "Mg", "neighbours_ang": "6 Mg at 3.158, 6 Mg at 3.173"}]}, "rigid_opening_r2SCAN": {"columns": ["opening_ang", "energy_J_per_m2", "traction_GPa"], "rows": ["0 | 0.0 | 0.0", "0.15 | 0.03 | 3.68", "0.3 | 0.104 | 5.98", "0.45 | 0.205 | 7.25", "0.6 | 0.318 | 7.73", "0.64 | 0.349 | 7.74", "0.8 | 0.472 | 7.49", "1.05 | 0.646 | 6.33", "1.4 | 0.833 | 4.37", "1.9 | 0.999 | 2.48", "2.6 | 1.12 | 1.17", "3.6 | 1.191 | 0.36", "apart | 1.22 | –"]}, "starts_on_the_coarser_mesh_r2SCAN": [{"start": "the rigid cut", "work_J_per_m2": 1.22, "ended": "as the one given"}, {"start": "a shake of the best", "work_J_per_m2": 1.22}], "relaxed_slab_r2SCAN": {"work_function_eV": 3.82, "outermost_atoms_of_either_face": [{"element": "Mg", "depth_ang": 0.0, "moved_outwards_ang": 0.03, "moved_sideways_ang": 0.0, "neighbours_ang": "9 Mg at 3.175"}], "structure": {"cell_ang": [[3.173, 0.0, 0.0], [1.587, 2.748, 0.0], [0.0, 0.0, 25.4]], "atoms_ang": ["Mg -1.587 -0.916 6.221", "Mg -1.587 0.916 8.819", "Mg -1.587 -0.916 11.395", "Mg -1.587 0.916 13.967", "Mg -1.587 -0.916 16.543", "Mg -1.587 0.916 19.142"]}}, "run_times": ["r²SCAN relaxation of the crystal, in VASP (2 atoms): 332 s on 16 vCPUs (Intel Xeon).", "a search of cuts and their faces on the learned potential PET-MAD (6 atoms): 60 s on 16 vCPUs (AMD EPYC).", "r²SCAN relaxation of a slab, in VASP (6 atoms): 37 s on 16 vCPUs (AMD EPYC).", "r²SCAN relaxation of a slab, from a shake, in VASP (6 atoms): 95 s on 16 vCPUs (AMD EPYC).", "r²SCAN single point of the closed cell, in VASP (6 atoms): 33 s on 16 vCPUs (AMD EPYC).", "r²SCAN single point of a slab, in VASP, 2 runs (6 atoms): 39 to 46 s each on 16 vCPUs (AMD EPYC).", "r²SCAN single point of a partly opened cut, in VASP, 11 runs (6 atoms): 57 to 105 s each on 16 vCPUs (AMD EPYC, Intel Xeon).", "PBEsol relaxation of the crystal, in VASP (2 atoms): 34 s on 16 vCPUs (AMD EPYC).", "PBEsol single point of the closed cell, in VASP (6 atoms): 15 s on 16 vCPUs (AMD EPYC).", "PBEsol single point of a slab, in VASP, 2 runs (6 atoms): 23 to 24 s each on 16 vCPUs (AMD EPYC, Intel Xeon).", "PBEsol single point of a partly opened cut, in VASP (6 atoms): 40 s on 16 vCPUs (AMD EPYC).", "RPBE relaxation of the crystal, in VASP (2 atoms): 51 s on 16 vCPUs (AMD EPYC).", "RPBE single point of the closed cell, in VASP (6 atoms): 18 s on 16 vCPUs (Intel Xeon).", "RPBE single point of a slab, in VASP, 2 runs (6 atoms): 30 to 32 s each on 16 vCPUs (AMD EPYC).", "RPBE single point of a partly opened cut, in VASP (6 atoms): 55 s on 16 vCPUs (Intel Xeon).", "r²SCAN+rVV10 single point of the closed cell, in VASP (6 atoms): 28 s on 16 vCPUs (AMD EPYC).", "r²SCAN+rVV10 single point of a slab, in VASP, 2 runs (6 atoms): 45 to 99 s each on 16 vCPUs (AMD EPYC).", "r²SCAN+rVV10 single point of a partly opened cut, in VASP (6 atoms): 63 s on 16 vCPUs (AMD EPYC).", "a search of faces in a wider cell on the learned potential PET-MAD, 2 runs (12 to 24 atoms): 77 to 230 s each on 16 vCPUs (AMD EPYC).", "r²SCAN phonons and stiffness of the unstrained crystal, in VASP (36 atoms): 1,372 s on 32 vCPUs (AMD EPYC)."]}